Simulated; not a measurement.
{"material": "amorphous SiO₂/largely crystalline HfO₂ with an oxide layer of 75% Gd and 25% Th", "family": "dipole layers between amorphous silica and largely crystalline hafnia", "design": {"dopant": "Gd", "codopant": "Th", "share": 25}, "added_cations_1e14_per_cm2": {"Gd": 5.44, "Th": 1.81}, "method": "Learned potentials made this structure. NEP89 quenched the two films, and PET-MAD relaxed them, and then, with every mass set to 25 u, melted the middle of the stack at 5000 K, held it at 3200 K for 4.5 ps, cooled it to 1400 K in 9 ps and then to 100 K, and relaxed it. r²SCAN in VASP at 420 eV (PAW, Γ point, dipole correction) then relaxed it for up to 12 steps, towards 0.12 eV/Å. Atoms tagged 0 stayed where the potentials put them, and those tagged 2 moved as one body. A threshold shift is the vacuum step of a blank, which is the same stack with a layer of HfO₂, less this stack's. The learned potential is poor for open 4f shells, so it melted Y in place of Gd, and only the DFT relaxation tells the two apart. There Gd is trivalent, with its 4f electrons held in the core, so their levels are left out of the gap. Our DFT code has no PAW file of Eu, Gd or Yb with 4f in the core, so VASP calculated these cells. The undoped ones are our DFT code's.", "check_against_measurements": "This method missed its check: for six elements, differences between mean shifts were 0.32 V off, where 0.25 was allowed and predicting no change gives 0.44. That supports a large change's direction, and not its size. The other quantities are unchecked. Measured with Gd alone, in other stacks: about −0.35 V from a cap of unknown dose, though +0.11 V without the gate's silicon overlayer (Caraveo-Frescas et al., Applied Physics Letters, 2012). No measured shift was compared for Th.", "limits": "There is no silicon channel, gate metal or fixed charge, and the layer was put at the interface by hand. The potentials have no explicit long-range electrostatics. PET-MAD's energies favour large dipoles more than r²SCAN's do, so it probably exaggerates differences between layers. The slab's free faces can set its gap. The melt's height is fixed by an assumed volume for each oxide, which the added thickness mostly repeats.", "note": "This is one small glass. Its step scatters from glass to glass by 0.6 to 1.2 V, depending on the layer, so only the mean of many is a prediction. A state's shares are of its weight inside VASP's PAW spheres, and another division would give other shares.", "zero_of_the_shifts": "The blank only adds HfO₂ to HfO₂, which should shift nothing, yet its vacuum step lies 0.26 ± 0.05 V from that of the stack with no layer, for an unknown cause. So the zero of these shifts is unsure by about that much, and those from the blank were mostly more negative than the measured ones.", "threshold_shift_of_all_cells_V": {"mean": -0.355, "standard_error": 0.073, "cells": 128, "mean_from_the_stack_with_no_layer": -0.09}, "r2SCAN": {"vacuum_step_hafnia_less_silica_eV": -1.287, "slab_gap_eV": 3.945, "highest_filled_state_shares": {"O": 0.96, "Si": 0.0, "Hf": 0.01, "Gd": 0.02, "Th": 0.0}, "lowest_empty_state_shares": {"O": 0.18, "Si": 0.0, "Hf": 0.82, "Gd": 0.0, "Th": 0.0}, "threshold_shift_V": -0.712, "largest_force_left_eV_per_angstrom": 0.336, "dopants": {"Gd": {"effective_coordination_number": 5.16, "oxygen_bond_angstrom": 2.309, "share_of_its_oxygens_on_Si": 0.52, "share_of_its_oxygens_on_Hf": 0.44}, "Th": {"effective_coordination_number": 6.13, "oxygen_bond_angstrom": 2.375, "share_of_its_oxygens_on_Si": 0.45, "share_of_its_oxygens_on_Hf": 0.36}}, "Si_O_Si_bridges": 42, "oxygens_on_one_Si": 12, "O_O_bonds": 0}, "HSE06_on_that_structure": {"slab_gap_eV": 5.051}, "structure_from_the_learned_potentials": {"cell_angstrom": [10.5, 10.5, 29.0], "elements": "O O O O Si O O Si O O O Si O O Si O O Si O O O O O O O O O O Si O Si O Si O O Si O Si O O O O Si O Si O O Si O O Si Si Si O O Si O O O O O Si Si O Si Si O Si Si Si O O O O O O O O O O O Hf Hf O Hf Hf O O O O O O O O O O O O O Hf O Hf O Hf O O O Hf O O O O Hf O O O O O Hf O Hf O Hf Hf Hf Hf Hf Hf Hf Hf O O O Hf Hf O O Hf O O O Hf O Hf Gd O Gd O O O O O Gd O O O O Th Th Gd O O Gd Gd O", "tags": "101111010100111100110011010010011000100010010101010101110000000101001001112111112221212111222121222222121211122211112212112111112122122222221112111111111111111111111", "positions_angstrom": [[1.318, 1.887, 9.752], [8.316, 8.392, 5.254], [2.771, 3.753, 10.735], [0.722, 10.079, 12.366], [1.863, 2.487, 11.165], [2.747, 1.588, 12.17], [6.318, 6.711, 5.075], [4.313, 3.663, 10.195], [1.421, 1.264, 5.329], [6.158, 0.384, 10.255], [6.534, 1.057, 5.754], [5.37, 5.598, 5.767], [3.72, 10.175, 9.81], [4.416, 4.981, 9.255], [6.699, 9.446, 10.807], [1.025, 3.986, 16.735], [9.181, 1.003, 5.395], [1.27, 0.757, 8.626], [7.924, 6.843, 11.911], [9.042, 1.524, 14.023], [0.269, 9.429, 5.53], [5.67, 9.144, 5.562], [10.328, 8.04, 11.208], [3.496, 7.474, 9.048], [2.613, 5.385, 7.37], [5.244, 3.576, 11.495], [7.86, 4.992, 7.931], [8.038, 2.604, 7.112], [3.413, 6.056, 14.453], [3.978, 0.631, 5.53], [2.709, 4.539, 5.986], [9.184, 6.344, 9.633], [3.804, 8.596, 10.196], [3.137, 3.019, 6.283], [5.168, 0.045, 7.827], [8.206, 8.943, 8.154], [0.99, 9.884, 9.563], [0.126, 0.5, 5.912], [1.202, 4.577, 5.393], [2.591, 0.856, 7.699], [0.554, 3.03, 11.946], [9.595, 8.329, 7.575], [6.825, 8.054, 5.836], [5.316, 8.438, 10.859], [2.78, 1.459, 6.198], [4.52, 2.26, 9.322], [8.992, 4.563, 5.592], [9.331, 6.737, 11.196], [10.44, 6.802, 5.601], [8.532, 3.473, 12.294], [10.389, 5.257, 6.074], [0.979, 9.158, 11.035], [3.793, 6.082, 8.21], [7.248, 9.523, 12.314], [9.502, 3.785, 9.87], [8.517, 3.015, 13.856], [3.939, 5.173, 5.098], [8.042, 10.459, 7.588], [7.034, 8.044, 7.465], [0.086, 0.824, 7.525], [4.993, 6.322, 7.167], [9.786, 8.22, 5.96], [7.77, 4.099, 6.581], [7.87, 8.967, 9.747], [9.235, 4.966, 8.8], [4.891, 0.689, 9.281], [6.305, 4.276, 5.923], [5.329, 0.082, 6.204], [9.813, 3.944, 11.466], [7.97, 1.132, 6.476], [10.423, 5.112, 7.708], [2.557, 8.59, 11.308], [1.694, 8.866, 18.21], [7.001, 6.558, 15.623], [5.714, 7.126, 23.871], [9.399, 3.46, 20.233], [4.232, 3.798, 20.345], [8.169, 0.118, 19.954], [2.186, 10.24, 15.558], [6.966, 4.149, 19.724], [8.477, 1.874, 22.109], [1.757, 8.871, 23.497], [4.343, 0.122, 22.398], [5.819, 1.767, 19.016], [9.59, 3.624, 22.398], [0.412, 7.24, 18.568], [5.755, 5.369, 21.915], [3.512, 1.845, 17.564], [7.146, 8.451, 17.609], [7.07, 6.819, 19.92], [8.156, 7.12, 23.923], [2.904, 0.122, 23.922], [3.228, 5.372, 22.11], [3.8, 6.357, 16.03], [0.463, 7.124, 23.869], [0.438, 1.216, 17.866], [5.714, 3.622, 23.873], [0.506, 8.87, 21.912], [2.904, 3.622, 23.925], [1.756, 5.372, 23.497], [8.155, 0.121, 23.921], [7.009, 8.871, 23.498], [9.663, 9.693, 15.726], [1.757, 1.87, 23.497], [0.354, 5.225, 19.078], [0.505, 5.372, 21.911], [1.892, 3.11, 19.455], [3.248, 8.659, 19.574], [1.849, 7.134, 20.015], [3.227, 1.873, 22.109], [8.479, 8.871, 22.108], [8.476, 5.373, 22.107], [5.403, 5.509, 19.675], [8.516, 2.767, 17.918], [2.074, 6.83, 14.055], [3.368, 5.419, 18.669], [8.155, 3.623, 23.925], [5.755, 1.864, 21.915], [5.39, 7.495, 16.719], [0.504, 1.863, 21.913], [0.16, 3.104, 18.312], [9.51, 7.254, 20.181], [7.007, 1.87, 23.499], [8.003, 8.656, 19.459], [8.704, 7.83, 16.286], [2.145, 5.04, 20.133], [3.876, 1.924, 19.48], [0.676, 10.075, 16.913], [4.342, 3.623, 22.401], [7.647, 2.1, 19.651], [2.904, 7.121, 23.923], [5.755, 8.87, 21.915], [4.43, 7.195, 20.325], [9.593, 0.123, 22.396], [7.007, 5.372, 23.499], [3.227, 8.872, 22.108], [0.464, 3.624, 23.867], [4.342, 7.124, 22.398], [5.714, 0.123, 23.871], [0.463, 0.122, 23.869], [3.704, 0.05, 20.207], [8.601, 5.374, 19.685], [5.762, 5.639, 17.734], [9.593, 7.122, 22.396], [9.201, 9.979, 13.51], [0.103, 6.965, 16.478], [6.6, 7.469, 13.47], [8.534, 8.047, 14.315], [9.594, 8.767, 18.152], [4.374, 8.842, 17.912], [5.146, 3.585, 15.926], [9.21, 4.17, 14.823], [2.762, 10.302, 13.378], [6.96, 3.17, 14.314], [10.194, 5.484, 11.868], [4.33, 1.056, 14.326], [8.622, 5.849, 17.76], [4.765, 3.198, 13.644], [7.224, 4.334, 16.48], [4.245, 0.124, 16.307], [4.773, 5.932, 13.573], [2.833, 4.449, 14.607], [0.609, 5.342, 15.006], [3.3, 4.141, 16.887], [5.235, 8.776, 15.195]]}, "structure_after_r2SCAN": {"cell_angstrom": [10.5, 10.5, 29.0], "elements": "O O O O Si O O Si O O O Si O O Si O O Si O O O O O O O O O O Si O Si O Si O O Si O Si O O O O Si O Si O O Si O O Si Si Si O O Si O O O O O Si Si O Si Si O Si Si Si O O O O O O O O O O O Hf Hf O Hf Hf O O O O O O O O O O O O O Hf O Hf O Hf O O O Hf O O O O Hf O O O O O Hf O Hf O Hf Hf Hf Hf Hf Hf Hf Hf O O O Hf Hf O O Hf O O O Hf O Hf Gd O Gd O O O O O Gd O O O O Th Th Gd O O Gd Gd O", "tags": "101111010100111100110011010010011000100010010101010101110000000101001001112111112221212111222121222222121211122211112212112111112122122222221112111111111111111111111", "positions_angstrom": [[1.328, 1.88, 9.764], [8.316, 8.392, 5.254], [2.805, 3.705, 10.82], [0.746, 10.09, 12.316], [1.848, 2.44, 11.203], [2.739, 1.545, 12.202], [6.318, 6.711, 5.075], [4.313, 3.654, 10.156], [1.421, 1.264, 5.329], [6.113, 0.432, 10.214], [6.534, 1.057, 5.754], [5.37, 5.598, 5.767], [3.68, 10.178, 9.772], [4.38, 4.991, 9.258], [6.65, 9.489, 10.73], [0.578, 4.228, 16.386], [9.181, 1.003, 5.395], [1.27, 0.757, 8.626], [7.806, 6.848, 11.692], [8.737, 1.553, 13.888], [0.269, 9.429, 5.53], [5.67, 9.144, 5.562], [10.262, 8.071, 11.21], [3.49, 7.49, 8.988], [2.613, 5.385, 7.37], [5.317, 3.561, 11.388], [7.86, 4.992, 7.931], [8.038, 2.604, 7.112], [3.062, 6.263, 14.05], [3.978, 0.631, 5.53], [2.709, 4.539, 5.986], [9.267, 6.357, 9.599], [3.768, 8.598, 10.147], [3.137, 3.019, 6.283], [5.168, 0.045, 7.827], [8.206, 8.943, 8.154], [0.972, 9.877, 9.537], [0.126, 0.5, 5.912], [1.202, 4.577, 5.393], [2.591, 0.856, 7.699], [0.523, 3.048, 11.929], [9.595, 8.329, 7.575], [6.825, 8.054, 5.836], [5.293, 8.459, 10.794], [2.78, 1.459, 6.198], [4.449, 2.273, 9.247], [8.992, 4.563, 5.592], [9.283, 6.755, 11.157], [10.44, 6.802, 5.601], [8.412, 3.445, 12.142], [10.389, 5.257, 6.074], [0.97, 9.148, 11.014], [3.793, 6.082, 8.21], [7.162, 9.556, 12.238], [9.522, 3.8, 9.86], [8.193, 3.038, 13.705], [3.939, 5.173, 5.098], [8.042, 10.459, 7.588], [7.034, 8.044, 7.465], [0.086, 0.824, 7.525], [4.993, 6.322, 7.167], [9.786, 8.22, 5.96], [7.77, 4.099, 6.581], [7.858, 9.004, 9.733], [9.235, 4.966, 8.8], [4.835, 0.711, 9.251], [6.305, 4.276, 5.923], [5.329, 0.082, 6.204], [9.761, 3.935, 11.462], [7.97, 1.132, 6.476], [10.423, 5.112, 7.708], [2.521, 8.53, 11.223], [1.278, 9.13, 17.988], [6.588, 6.777, 15.306], [5.293, 7.337, 23.463], [8.938, 3.681, 19.847], [3.84, 4.014, 19.958], [7.646, 0.337, 19.529], [1.977, 10.459, 15.508], [6.517, 4.361, 19.25], [8.055, 2.085, 21.701], [1.335, 9.082, 23.089], [3.922, 0.334, 21.99], [5.327, 1.939, 18.526], [9.169, 3.835, 21.99], [0.025, 7.484, 18.292], [5.334, 5.58, 21.507], [2.966, 2.137, 17.316], [6.736, 8.689, 17.21], [6.639, 7.021, 19.514], [7.735, 7.331, 23.515], [2.483, 0.333, 23.514], [2.806, 5.584, 21.702], [3.429, 6.548, 15.643], [0.042, 7.335, 23.461], [0.014, 1.45, 17.568], [5.293, 3.833, 23.465], [0.085, 9.081, 21.504], [2.483, 3.833, 23.517], [1.335, 5.583, 23.089], [7.734, 0.332, 23.514], [6.587, 9.082, 23.091], [9.345, 9.791, 15.504], [1.336, 2.081, 23.09], [-0.083, 5.458, 18.737], [0.084, 5.584, 21.503], [1.443, 3.353, 19.128], [2.86, 8.87, 19.234], [1.463, 7.346, 19.718], [2.806, 2.084, 21.701], [8.057, 9.082, 21.7], [8.055, 5.584, 21.699], [4.978, 5.742, 19.274], [8.083, 2.954, 17.552], [1.786, 7.16, 13.674], [2.927, 5.675, 18.343], [7.734, 3.835, 23.517], [5.333, 2.075, 21.507], [4.963, 7.719, 16.298], [0.083, 2.074, 21.505], [-0.275, 3.341, 17.939], [9.066, 7.432, 19.836], [6.586, 2.081, 23.091], [7.549, 8.868, 19.074], [8.377, 7.947, 16.032], [1.69, 5.276, 19.782], [3.374, 2.18, 19.194], [0.345, 10.31, 16.659], [3.92, 3.834, 21.994], [7.156, 2.308, 19.227], [2.483, 7.333, 23.515], [5.334, 9.081, 21.507], [4.027, 7.402, 19.962], [9.172, 0.334, 21.988], [6.586, 5.583, 23.092], [2.806, 9.083, 21.7], [0.043, 3.835, 23.459], [3.921, 7.335, 21.99], [5.293, 0.334, 23.463], [0.042, 0.333, 23.461], [3.327, 0.27, 19.826], [8.173, 5.592, 19.308], [5.294, 5.886, 17.346], [9.172, 7.334, 21.988], [9.144, 9.986, 13.315], [-0.2, 7.151, 16.253], [6.363, 7.49, 13.147], [8.51, 7.899, 14.062], [9.185, 8.959, 17.88], [3.994, 9.001, 17.599], [4.73, 3.673, 15.655], [8.804, 4.266, 14.647], [2.821, 10.059, 13.502], [6.616, 3.224, 14.066], [10.075, 5.493, 11.954], [4.215, 1.14, 14.298], [8.192, 6.074, 17.386], [4.392, 3.206, 13.404], [6.79, 4.521, 16.166], [4.137, 0.537, 16.347], [4.434, 6.116, 13.2], [2.421, 4.697, 14.227], [0.179, 5.621, 14.573], [2.846, 4.413, 16.538], [4.673, 8.909, 14.725]]}, "run_times": ["melt and quench of 2 cells with the learned potential PET-MAD, 64 runs (165 atoms): 2,091 to 6,829 s each on 4 vCPUs (AMD EPYC, Intel Xeon).", "r²SCAN relaxation in VASP, 128 runs (165 atoms): 1,042 to 4,880 s each on 16 vCPUs (AMD EPYC, Intel Xeon).", "HSE06 single point in VASP, 4 runs (165 atoms): 1,781 to 2,546 s each on 16 vCPUs (AMD EPYC)."]}